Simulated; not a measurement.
{"formula": "Na3LaAc2S6", "space_group": "C2/m", "property": "effective masses", "method": {"name": "r²SCAN+rVV10 without spin–orbit coupling or phonons, as the bare bands' conductivity masses, averaged over each edge's carriers at 300 K", "program": "The DFT code and BoltzTraP2 26.3.1", "known_error": "In our tests against HSE06 with spin–orbit coupling, r²SCAN's mean masses were 8% off for the electrons of 12 semiconductors and 13% off for the holes of nine, which were mostly too light."}, "notes": ["A carrier's mass is the harmonic mean over directions.", "The distance to the next band is the least at one k-point, among the states within 0.1 eV of the edge.", "Coordinates of k are in the reciprocal axes of the conventional cell.", "The remaining notes are on the crystal's structure and ground state.", "The gap in r²SCAN+rVV10 is typically 20 to 30% too narrow, by our tests."], "values": {"electron_mass_mₑ": 0.63, "electron_masses_by_direction_mₑ": {"normal to the ab plane": 0.62, "along b": 0.63, "along a": 0.63}, "electron_density_of_states_mass_mₑ": 1.5, "effective_density_of_conduction_states_at_300_K_per_cm3": 4.4e+19, "conduction_bottom_at": "zone-boundary point k = (0.5, 0.5, 0)", "distance_to_the_next_conduction_band_eV": 0.37, "hole_mass_mₑ": 1.9, "hole_masses_by_direction_mₑ": {"at 26° from [10−1]": 1.4, "along b": 2.3, "at 16° from [101]": 2.4}, "hole_density_of_states_mass_mₑ": 6.3, "effective_density_of_valence_states_at_300_K_per_cm3": 4e+20, "valence_top_at": "near k = (0.2, 0.14, 0.03)", "distance_to_the_next_valence_band_eV": 0.0}, "structure": {"cell": {"a": 18.098, "b": 4.299, "c": 8.244, "beta": 99.58}, "sites": [["Na", "2a", 0, 0, 0], ["Na", "4i", 0.3355, 0, 0.6679], ["La", "2c", 0, 0, 0.5], ["Ac", "4i", 0.3338, 0, 0.1705], ["S", "4i", 0.1626, 0, 0.5797], ["S", "4i", 0.1669, 0, 0.0804], ["S", "4i", 0.4995, 0, 0.2612]], "relaxed_in": "r²SCAN+rVV10", "starting_structure": "a calculated one from the Alexandria database"}, "ground_state": {"method": "r²SCAN+rVV10", "program": "dft", "energy_above_hull_meV_per_atom": 7, "magnetic_order": "none"}, "run_times": {"this_property": ["r²SCAN+rVV10 single point with band energies, 5 runs (12 atoms, 36 k-points): from 12 s (bands at 58 k-points) to 25 s (bands at 320 k-points) on 16 vCPUs (AMD EPYC), summing to 1.7 min.", "r²SCAN+rVV10 single point with band energies (12 atoms, 36 k-points, bands at 1 k-point): 20 s on 4 vCPUs (AMD EPYC).", "BoltzTraP2, band interpolation and Boltzmann transport (12 atoms, 10 bands, 548 irreducible k-points): 7 s on 4 vCPUs (AMD EPYC).", "Together these used 30 vCPU-minutes."]}}